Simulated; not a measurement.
{"formula": "MgAl2S4", "space_group": "I-4", "property": "effective masses", "method": {"name": "r²SCAN without spin–orbit coupling or phonons, as the bare bands' conductivity masses, averaged over each edge's carriers at 300 K", "program": "The DFT code and BoltzTraP2 26.3.1", "known_error": "We have no test on bands as narrow as its holes', whose masses depend strongly on the functional, and whose real carriers often hop as small polarons, while in our tests the electrons' masses of 12 semiconductors were 8% off HSE06's."}, "notes": ["A carrier's mass is the harmonic mean over directions.", "The distance to the next band is the least at one k-point, among the states within 0.1 eV of the edge.", "Coordinates of k are in the reciprocal axes of the conventional cell.", "The remaining notes are on the crystal's structure and ground state.", "The gap in r²SCAN is typically 20 to 30% too narrow, by our tests."], "structure": {"cell": {"a": 5.525, "c": 10.157}, "sites": [["Mg", "2a", 0, 0, 0], ["Al", "2b", 0, 0, 0.5], ["Al", "2c", 0, 0.5, 0.25], ["S", "8g", 0.2275, 0.242, 0.3696]], "relaxed_in": "r²SCAN", "starting_structure": "a calculated one from the Open Quantum Materials Database"}, "values": {"electron_mass_mₑ": 0.46, "electron_masses_by_direction_mₑ": {"in the ab plane": 0.43, "along c": 0.53}, "electron_density_of_states_mass_mₑ": 0.45, "effective_density_of_conduction_states_at_300_K_per_cm3": 7.7e+18, "conduction_bottom_at": "Γ", "distance_to_the_next_conduction_band_eV": 0.46, "hole_mass_mₑ": 4.3, "hole_masses_by_direction_mₑ": {"in the ab plane": 4.0, "along c": 5.3}, "hole_density_of_states_mass_mₑ": 11, "effective_density_of_valence_states_at_300_K_per_cm3": 9.5e+20, "valence_top_at": "near k = (0.55, 0.03, 0)", "distance_to_the_next_valence_band_eV": 0.1}, "ground_state": {"method": "r²SCAN", "program": "dft", "energy_above_hull_meV_per_atom": 7, "magnetic_order": "none"}, "notes_on_the_results": {"notes": ["The remaining notes are on the crystal's structure and ground state.", "The crystal lies 7 meV per atom above another structure of this formula, a measured one (COD 1536643) in space group Pnma."]}, "run_times": {"this_property": ["r²SCAN single point with band energies, 3 runs (7 atoms, 4×4×4 k-mesh): from 6 s (bands at 1 k-point) to 11 s (bands at 67 k-points) on 4 vCPUs (AMD EPYC), summing to 24 s.", "r²SCAN single point with band energies, 4 runs (7 atoms, 4×4×4 k-mesh): from 7 s (bands at 285 k-points) to 9 s (bands at 320 k-points) on 16 vCPUs (AMD EPYC), summing to 32 s.", "BoltzTraP2, band interpolation and Boltzmann transport (7 atoms, 5 bands, 576 irreducible k-points): 43 s on 4 vCPUs (AMD EPYC).", "Together these used 13 vCPU-minutes."]}}